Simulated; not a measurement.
{"molecule": "Zn(OSiMe3)2", "what": "The cross section and rate for the ionisation of bis(trimethylsiloxo)zinc by electrons, with its polarisability, in the gas", "formula": "C6H18O2Si2Zn", "ligands": {"OSiMe3": "trimethylsiloxo"}, "about": "Each species is calculated as one molecule in vacuum, in its lowest form found. Molecules are chosen to fill series, and some have never been made.", "series": ["The ions of Zn(OSiMe3)X, in the gas", "The ions of ZnX2, in the gas", "The ions of ZnH₂₋ₙ(OSiMe3)ₙ, in the gas", "The ions of ZnMe₂₋ₙ(OSiMe3)ₙ, in the gas", "The ions of ZnEt₂₋ₙ(OSiMe3)ₙ, in the gas"], "method": {"structure": "The lowest form found of the neutral, a singlet, from starts that the learned potential OrbMol-v2 proposed. It was relaxed in ωB97X-D3(BJ), in PySCF.", "cross_section": "The binary-encounter-Bethe (BEB) model of Kim and Rudd (Phys. Rev. A 50, 3954), a formula with no fitted constant, on the binding and kinetic energies of Hartree–Fock orbitals from PySCF 2.15.1. Those are in def2-TZVP. The level with the largest share (68%) of the orbital that ωB97X-D3(BJ)'s ion lacks is moved to ωB97M-V's vertical ionisation energy, as is any that lies above that, and the others keep Hartree–Fock's energies, which are often too deep. The rates depend strongly on those levels, so they're rougher than the peak. It's the total over all the ions that a collision gives, but leaves out excitation followed by autoionisation. Orbitals of like energies are listed together. Atoms beyond Ne have that basis uncontracted, and SBKJC core potentials, after Huo and Kim (Chem. Phys. Lett. 319, 576). Ionisation from those cores is left out.", "on_G₀W₀'s_levels": "The same sum, on ωB97X-D3(BJ)'s orbitals in that basis, with their binding energies from PySCF's G₀W₀ (density-fitted, by analytic continuation), and with no level moved. Each estimates a band of the photoelectron spectrum, without spin–orbit coupling, though beyond about 20 eV a real band often breaks up into satellites. Levels that DFT puts deeper than 40 eV only keep DFT's energies, and are marked so. A level's make-up is Löwdin's, in the free atoms' orbitals.", "dipole_and_polarisability": "ωB97M-V without its VV10 term, in PySCF, with all electrons in x2c-TZVPPall and diffuse functions. The polarisability is the electronic part alone, from the dipole in small static fields."}, "checks_against_measurements": ["On 13 measured peak cross sections of main-group molecules (etchants, CO2 and halides of Si, Ga, Ge and Sn), BEB on Hartree–Fock's levels is off by a mean of 1.54 Å² (20.6%), and it misses the limits that were set beforehand (20% in values, 50% in their differences, and 85% of those with the right sign). Its mean signed error is -9.8%, and its largest is 3.71 Å². Its differences between related molecules are 38% off, and 10 of the 11 that are clearly not zero have the right sign. On those 13, BEB on G₀W₀'s levels is off by 22.7%, and misses the limits too. On 7 more (alcohols, oxides of nitrogen and C2H2), which are too few to judge, the two are off by 12.5% and 20.6%, or 16.1% and 19.5% with a rough value for SiMe4.", "The rates, and the cross sections away from the peak, aren't checked.", "On 240 measured photoelectron bands up to 20 eV, of 50 small closed-shell molecules with no metal (matched in order), G₀W₀ is off by a mean of 0.24 eV (1.6%) and at most 1.0 eV, which passes the limit of 3% that was set beforehand. On 58 measured first bands of closed shells, many with heavy atoms, G₀W₀ is off by a mean of 0.15 eV (1.3%) and at most 0.5 eV, which passes the limit of 3% that was set beforehand. Radicals' aren't checked.", "On 16 measured polarisabilities (of hydrides, halides, three metallocenes and OsO4), ωB97M-V is off by a mean of 0.31 Å³ (3.6%), which passes the limit of 6% that was set beforehand, as do its trends. It had no case like this one, so this counts as unchecked."], "vertical_ionisation_energy_eV": {"ωB97M-V": 9.79, "PBE0-D3(BJ)": 9.07, "r²SCAN-D4": 8.62, "B2GP-PLYP-D3(BJ)": 9.94}, "Hartree–Fock_orbitals_[binding_eV,kinetic_eV,electrons]": [[11.1, 41.1, 2, "moved to the ionisation energy"], [11.3, 36.0, 6], [13.2, 53.6, 4], [13.5, 44.6, 4], [14.0, 41.1, 4], [14.3, 26.6, 4], [14.8, 28.4, 8], [15.3, 26.9, 8], [15.4, 32.7, 2], [15.6, 25.9, 2], [17.3, 59.3, 2], [17.4, 42.0, 2], [22.2, 246.2, 2], [22.4, 296.7, 8], [25.0, 33.0, 8], [26.1, 30.6, 4], [34.5, 73.4, 4], [106.8, 151.1, 6], [159.0, 79.1, 2], [304.6, 435.9, 12], [558.3, 794.5, 4]], "BEB_cross_section_Å²": {"10 eV": 0.0234, "12 eV": 0.471, "15 eV": 2.24, "20 eV": 8.51, "30 eV": 17.7, "50 eV": 25.7, "70 eV": 27.7, "100 eV": 27.4, "200 eV": 22.2, "500 eV": 13.4, "1000 eV": 8.25}, "its_peak": {"eV": 78, "Å²": 27.9}, "BEB_rate_coefficient_for_Maxwellian_electrons_m³_per_s": {"kT = 2 eV": {"value": 3.8e-16, "with_the_methods'_highest_and_lowest_ionisation_energies": [3.7e-16, 5.1e-16]}, "kT = 3 eV": {"value": 3.8e-15, "with_the_methods'_highest_and_lowest_ionisation_energies": [3.7e-15, 4.4e-15]}, "kT = 5 eV": {"value": 2.9e-14, "with_the_methods'_highest_and_lowest_ionisation_energies": [2.9e-14, 3.1e-14]}, "kT = 10 eV": {"value": 1.7e-13, "with_the_methods'_highest_and_lowest_ionisation_energies": [1.7e-13, 1.8e-13]}}, "on_G₀W₀'s_levels": {"G₀W₀_levels_[binding_eV,kinetic_eV,electrons,make-up]": [[10.1, 53.2, 2, "44% C 2p, 40% O 2p"], [10.3, 44.9, 2, "52% C 2p, 30% O 2p"], [10.5, 38.3, 4, "56% C 2p, 22% O 2p"], [11.8, 57.3, 4, "48% O 2p, 28% C 2p"], [12.2, 44.9, 4, "55% O 2p, 23% C 2p"], [12.8, 44.3, 2, "43% O 2p, 35% C 2p"], [13.1, 53.5, 2, "35% C 2p, 26% O 2p"], [13.5, 27.4, 4, "58% C 2p, 40% H 1s"], [13.9, 29.5, 8, "56% C 2p, 34% H 1s"], [14.4, 27.0, 6, "55% C 2p, 31% H 1s"], [14.4, 38.8, 2, "49% C 2p, 27% H 1s"], [14.6, 29.2, 4, "53% C 2p, 30% H 1s"], [15.5, 88.2, 2, "34% C 2p, 20% Zn 3d"], [15.8, 58.1, 2, "32% C 2p, 29% O 2p"], [17.8, 288.9, 8, "95% Zn 3d"], [18.2, 188.2, 2, "58% Zn 3d, 29% O 2p"], [22.0, 33.8, 8, "51% C 2s, 37% H 1s"], [22.9, 30.9, 4, "49% C 2s, 33% H 1s"], [29.1, 73.7, 4, "78% O 2s"], [91.2, 150.4, 6, "100% Zn 3p", "DFT's"], [138.4, 78.7, 2, "99% Zn 3s", "DFT's"], [278.8, 435.5, 12, "99% C 1s", "DFT's"], [522.2, 793.9, 4, "100% O 1s", "DFT's"]], "BEB_cross_section_Å²": {"12 eV": 0.714, "15 eV": 3.57, "20 eV": 10.7, "30 eV": 20.8, "50 eV": 29.2, "70 eV": 31.1, "100 eV": 30.6, "200 eV": 24.8, "500 eV": 14.9, "1000 eV": 9.19}, "its_peak": {"eV": 76, "Å²": 31.2}, "BEB_rate_coefficient_for_Maxwellian_electrons_m³_per_s": {"kT = 2 eV": 5.4e-16, "kT = 3 eV": 5.1e-15, "kT = 5 eV": 3.7e-14, "kT = 10 eV": 2.1e-13}, "agreement": "Its first level, at 10.08 eV, is 3% above ωB97M-V's vertical ionisation energy. Its peak is 12% above that on Hartree–Fock's levels, and its rate at kT = 3 eV is 35% above theirs."}, "in_ωB97M-V": {"dipole_moment_D": 0.97, "mean_polarisability_Å³": 22.5}, "atoms_in_ωB97X-D3(BJ)_Å": "Zn 0.000 0.000 0.000; C 0.027 -0.453 3.531; Si 0.098 -1.942 2.391; C -1.105 -3.246 2.970; C 1.840 -2.627 2.406; O -0.314 -1.495 0.866; H -0.978 0.001 3.531; H 0.266 -0.734 4.569; H 0.752 0.321 3.228; H -1.085 -4.120 2.299; H -2.135 -2.855 2.984; H -0.857 -3.593 3.986; H 1.926 -3.496 1.734; H 2.132 -2.951 3.418; H 2.569 -1.870 2.074; C 2.606 2.952 -1.662; Si 1.118 2.797 -0.543; C 0.028 4.303 -0.725; C 1.693 2.651 1.240; O 0.263 1.455 -0.949; H 2.294 3.011 -2.717; H 3.276 2.083 -1.558; H 3.187 3.859 -1.428; H 0.579 5.225 -0.478; H -0.340 4.394 -1.759; H -0.848 4.242 -0.060; H 2.285 3.530 1.544; H 2.331 1.762 1.388; H 0.837 2.578 1.933", "run_times": ["ωB97X-D3(BJ) relaxations of a neutral species, with its vibrations, and its single points in four functionals and with spin–orbit coupling, and its ions at that structure, its Hartree–Fock orbitals and its dipole in small fields, in PySCF (29 atoms): 2,274 s on 16 vCPUs (AMD EPYC).", "ωB97X-D3(BJ) single points of a neutral and its cation, with the neutral's Hartree–Fock orbitals and G0W0 levels, in PySCF (29 atoms): 561 s on 16 vCPUs (Intel Xeon)."]}